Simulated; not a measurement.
{"formula": "GeS2", "space_group": "P2_1/c", "property": "point defect", "of": {"defect": "F on S's site", "site": ["S", "4e", 0.2213, 0.0364, 0.3779]}, "method": {"name": "DD-RSH-CAM supercell at one k-point, with the atoms held where r²SCAN+rVV10 left them after a search in PBEsol, and corrected for its size", "program": "VASP 6.6.1, with our DFT code for the band gap and the permittivities, and pydefect 0.10.1 for the correction", "known_error": "Seventeen donors' levels were 0.19 eV from measured ones on average, but the six deeper than 0.1 eV were 0.4 off and the worst 1.7."}, "notes": ["Charges from +1 to −1 were calculated, in a supercell of 96 atoms whose images lie 13.2 Å apart. There, at one mean-value k-point, away from Γ, VASP relaxed ten defect structures with PBEsol, and then, with r²SCAN+rVV10, the best at each charge that the defect held. A relaxation stops, often at its first step in the second functional, once it is predicted to gain under 4 meV more in the first or 8 meV in the second, and that gain is counted. One that runs out of steps may have up to 50 meV left. The size correction (after Kumagai and Oba) uses a static permittivity of 4.2 to 8.0 by axis. Of three sites it is on the one that is lowest at a charge of +1, by 0.17 and 0.35 eV in PBEsol. Its other charges were started only there, and on another site its levels may differ. Of the eight sites that S has, only three were calculated.", "Only the nearest neighbours are listed, so longer bonds may be left out.", "The remaining notes are on the crystal's structure and ground state.", "A real form can lie above another if it is made at high pressure or temperature. DFT can also misrank two forms, as r²SCAN puts rutile above anatase, and hcp Co above bcc.", "The gap in r²SCAN+rVV10 is typically 20 to 30% too narrow, by our tests."], "caution": "Some of these results are doubtful; see the notes after them.", "values": {"host_band_gap_eV": 4.39, "stable_charges": [1, -1], "further_charges_may_be_stable": true, "transition_levels": [{"charges": "+1/-1", "above_valence_band_eV": 2.6, "below_conduction_band_eV": 1.79}]}, "structure": {"cell": {"a": 6.719, "b": 16.122, "c": 11.445, "beta": 90.79}, "sites": [["Ge", "4e", 0.1576, 0.1527, 0.279], ["Ge", "4e", 0.1734, 0.6925, 0.7761], ["Ge", "4e", 0.329, 0.1516, 0.7208], ["Ge", "4e", 0.3399, 0.5026, 0.7045], ["S", "4e", 0.0731, 0.1691, 0.5998], ["S", "4e", 0.1686, 0.6772, 0.2133], ["S", "4e", 0.1763, 0.6091, 0.622], ["S", "4e", 0.2213, 0.0364, 0.3779], ["S", "4e", 0.2727, 0.1129, 0.1053], ["S", "4e", 0.3293, 0.2442, 0.8633], ["S", "4e", 0.3332, 0.0257, 0.8006], ["S", "4e", 0.4202, 0.6677, 0.9019]], "relaxed_in": "r²SCAN+rVV10", "starting_structure": "a measured one from the Crystallography Open Database"}, "ground_state": {"method": "r²SCAN+rVV10", "program": "our DFT code", "energy_above_hull_meV_per_atom": 8, "magnetic_order": "none"}, "notes_on_the_results": {"notes": ["VASP then ran DD-RSH-CAM on three of the defect's structures and on the perfect cell, with the atoms held. Those are the states that were stable in r²SCAN or might become so, and the hybrid hasn't tested any other charge. The valence-band top is the perfect cell's highest level, moved by r²SCAN's step from its k-point to the true top, and the gap of 4.4 eV is DD-RSH-CAM's by our DFT code. DD-RSH-CAM's share of exact exchange falls from 100% at short range to 22% at long range, which is the inverse of the crystal's electronic permittivity, and is half way between at 0.4 Å.", "As the Fermi level rises through the gap, the defect's charge goes from +1 to −1. (+1/−1) lies 2.60 eV above the valence-band top and 1.79 eV below the conduction-band bottom. It takes more than one electron at once, but there the charge 0 lies 0.01 eV higher, so near that a negative U isn't shown.", "Counting from the valence-band top, the study from r²SCAN+rVV10's energies, in HSE06's gap of 3.5 eV, has (+1/−1) at 1.93 eV. That puts (+1/−1) 1.54 eV below HSE06's conduction-band bottom.", "At a charge of +1, it has 2 Ge at 1.87 to 2.20 Å, where S had 2 Ge at 2.23 Å, and lies 0.8 Å off the site, and one Ge atom has moved 0.7 Å away from the defect's site. At a charge of −1, it has 1 Ge at 1.78 Å, where S had 2 Ge at 2.23 Å, and lies 1.1 Å off the site.", "At a charge of 0, DD-RSH-CAM leaves a force of 1.4 eV/Å, net of any in the perfect cell, on an atom of a localised state that misses being stable by 0.01 eV, so that state might gain up to some tenths of an eV by relaxing.", "The remaining notes are on the crystal's structure and ground state.", "The crystal lies 8 meV per atom above another structure of this formula, a measured one (COD 1528803) in space group I-42d, whose strongest bonds, judged by their lengths, form a three-dimensional network."]}, "run_times": {"this_property": ["Our DFT code, r²SCAN DFPT permittivity and Born charges with their ground state (48 atoms, 16 k-points, 16-point k-mesh for the density and further k-points of its own for the field's response): 3.8 min on 16 vCPUs (AMD EPYC).", "Our DFT code, RPA@r²SCAN dielectric matrix at one q-point with its ground state (48 atoms, 2 k-points, 5,171 empty bands, 100 eV screening cutoff): 15 min on 16 vCPUs (AMD EPYC).", "Our DFT code, DD-RSH-CAM single point (48 atoms, 4 k-points): 3.1 min on 32 vCPUs (AMD EPYC).", "Our DFT code, DD-RSH-CAM's screened stand-in single point with band energies (48 atoms, 4 k-points, bands at 2 k-points): 6.4 min on 32 vCPUs (AMD EPYC).", "Our DFT code, r²SCAN single point, 2 runs (48 atoms): 10 s (8 k-points) and 20 s (36 k-points) on 16 vCPUs (AMD EPYC).", "Our DFT code, r²SCAN single point with band energies, 3 runs (48 atoms): from 15 s (8 k-points, bands at 15 k-points) to 27 s (8 k-points, bands at 37 k-points) on 16 vCPUs (AMD EPYC), summing to 63 s.", "Our DFT code, HSE06 single point with band energies (48 atoms, 4 k-points, bands at 2 k-points): 3.3 min on 32 vCPUs (AMD EPYC).", "Our DFT code, r²SCAN DFPT Γ-point phonons, permittivity and Born charges with their ground state (48 atoms, 16 k-points, 16-point k-mesh for the density and further k-points of its own for the field's response): 8.4 min on 16 vCPUs (AMD EPYC).", "pydefect, finite-size charge corrections, 11 runs: 2 to 3 s each on 4 vCPUs, summing to 24 s.", "Its runs, timed or not, include those on the perfect crystal, and the semilocal search for the defect's structures."]}}